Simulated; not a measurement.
{"formula": "Y2RhGa", "space_group": "P2_1/m", "property": "relaxed structure and formation energy", "method": {"name": "r²SCAN", "program": "dft", "known_error": "On alloys and other crystals with few anions or none in our tests, it missed measured formation enthalpies by 0.05 eV per atom and volumes by 1.5% on average. Its competing phases and elements may have used any of our builds. Put on one zero, their energies agreed within 0.13 meV per atom in nine of ten, but about one magnetic run in fifty ended in another state."}, "notes": ["A learned potential took the relaxation's first steps, and DFT finished it. No distortion of lower symmetry was looked for, except any that an order of spins or orbitals brings, so the crystal may be unstable against one.", "The hull is built from a list of measured and predicted phases of these elements, in the same method. Most of those were relaxed by a learned potential and then loosely by DFT, which in a few left the potential's cell as it was.", "In our tests the cohesive energies of 22 transition metals missed by 0.4 eV per atom on average, and a compound carries its elements' errors in proportion.", "The states at the Fermi level are averaged over about 0.1 eV.", "A label such as Y1 counts that element's sites, in the structure's order.", "The formation energy is relative to hcp Y (ferromagnetic in r²SCAN, unlike the real metal; the moments lower that metal by about 40 meV per Y atom), fcc Rh and α-Ga.", "Our list of phases has no other structure of this formula, so none was compared."], "structure": {"cell": {"a": 5.784, "b": 4.34, "c": 7.662, "beta": 110.59}, "sites": [["Y", "2e", 0.1823, 0.25, 0.4162], ["Y", "2e", 0.7246, 0.25, 0.9346], ["Rh", "2e", 0.1533, 0.25, 0.7867], ["Ga", "2e", 0.6281, 0.25, 0.2918]], "relaxed_in": "r²SCAN", "before_relaxation": {"source": "a calculated one from the Alexandria database", "space_group": "P2_1/m", "cell": {"a": 5.802, "b": 4.379, "c": 7.675, "beta": 111.12}, "sites": [["Y", "2e", 0.184, 0.25, 0.4155], ["Y", "2e", 0.725, 0.25, 0.9335], ["Rh", "2e", 0.1477, 0.25, 0.7873], ["Ga", "2e", 0.6282, 0.25, 0.2924]]}}, "values": {"formation_energy_eV_per_atom": -0.776, "energy_above_hull_meV_per_atom": 43, "cohesive_energy_eV_per_atom": 4.91, "band_gap_eV": 0.0, "states_at_fermi_level_per_eV_per_atom": 0.87, "unenhanced_sommerfeld_coefficient_mJ_per_K2_per_mol_of_atoms": 2.04, "density_g_per_cm3": 6.46, "volume_Å3_per_atom": 22.51, "magnetic_order": "none", "dimensions_of_bonding": 3, "is_polar": false, "nearest_neighbours_Å": {"Rh–Ga": 2.68, "Y–Rh": 2.9}, "neighbours": {"Y1": "3 Rh (1 at 2.90 and 2 at 2.96 Å), 4 Ga (1 at 3.01, 2 at 3.03 and 1 at 3.05 Å) and 5 Y (2 at 3.57, 2 at 3.64 and 1 at 3.71 Å)", "Y2": "4 Rh (2 at 2.95, 1 at 3.07 and 1 at 3.09 Å), 3 Ga (1 at 2.98 and 2 at 3.06 Å) and 7 Y at 3.64 to 3.78 Å", "Rh": "2 Ga at 2.68 Å and 7 Y at 2.90 to 3.09 Å", "Ga": "2 Rh at 2.68 Å (108° apart) and 7 Y at 2.98 to 3.06 Å"}, "lowest_mixture_of_other_formulas": [{"formula": "YGa", "space_group": "Cmcm", "share_of_atoms": 0.5, "formation_energy_eV_per_atom": -0.764, "structure_is_from": "the Materials Project"}, {"formula": "YRh", "space_group": "Pm-3m", "share_of_atoms": 0.5, "formation_energy_eV_per_atom": -0.874, "structure_is_from": "the Materials Project"}], "energy_above_that_mixture_meV_per_atom": 43}, "notes_on_the_results": {"notes": ["The relaxed crystal is itself among the listed phases, one from Alexandria.", "No lower state came from starting with parallel or opposed spins."]}, "run_times": {"relaxation_and_ground_state": ["The learned potential PET-MAD, first guess at the structure, which DFT may not use (8 atoms): 12 s on 4 vCPUs (AMD EPYC).", "r²SCAN single point, 9 runs (8 atoms): from 7 s (200 k-points, light settings) to 33 s (200 k-points, spin-polarised, light settings) on 4 vCPUs (AMD EPYC), summing to 2.7 min.", "r²SCAN single point, 3 runs: from 10 s (8 atoms, 490 k-points) to 19 s (16 atoms, 100 k-points, spin-polarised, light settings) on 16 vCPUs (AMD EPYC), summing to 44 s.", "r²SCAN relaxation (8 atoms, 210 k-points, 6 steps): 12 s on 16 vCPUs (AMD EPYC).", "r²SCAN single point with band energies (8 atoms, 240 k-points, bands at 356 k-points): 11 s on 16 vCPUs (AMD EPYC).", "Together these used 29 vCPU-minutes."]}}